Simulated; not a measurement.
{"formula": "TlInSnBr4", "space_group": "Cmcm", "property": "electric field gradients and quadrupole couplings", "method": {"name": "r²SCAN+rVV10", "program": "dft", "known_error": "In our tests on 74 crystals, 83 quadrupole couplings of various elements lay typically 10% from the measured ones, and within 25% four times in five, though small ones can be far off."}, "notes": ["The gradients are for atoms at rest. Vzz is the tensor's principal value of largest size. A coupling is the size of eQVzz/h, for the isotope's tabulated quadrupole moment Q (Stone, IAEA, INDC(NDS)-0833, 2021). A site's number counts its element's sites in the structure's order.", "Spin–orbit coupling is left out, which can move the gradients at and beside Tl, In and Sn. In our tests it moved some heavy elements' by next to nothing, and Bi's in Bi₂Se₃ by over half.", "We haven't compared a gradient at Tl with measurement, so the known error doesn't cover it.", "The remaining notes are on the crystal's structure and ground state.", "Without spin–orbit coupling, the gap in r²SCAN+rVV10 of a halide of Tl or Pb is typically about 10% too narrow.", "With spin–orbit coupling a gap in r²SCAN+rVV10 is usually too narrow, so it needn't be nearer the real one than the gap without."], "structure": {"cell": {"a": 8.075, "b": 16.119, "c": 8.116}, "sites": [["Tl", "4c", 0, 0.1217, 0.25], ["In", "4c", 0, 0.3911, 0.25], ["Sn", "4c", 0, 0.7537, 0.25], ["Br", "4c", 0, 0.5688, 0.25], ["Br", "4c", 0, 0.9303, 0.25], ["Br", "8d", 0.25, 0.25, 0]], "relaxed_in": "r²SCAN+rVV10", "starting_structure": "a calculated one from the Alexandria database"}, "values": {"sites": {"Tl": {"Vzz_1e21_V_per_m2": -14.8, "asymmetry": 0.0}, "In": {"Vzz_1e21_V_per_m2": -12.4, "asymmetry": 0.01, "isotope": "115In", "quadrupole_coupling_size_MHz": 231, "highest_NQR_line_MHz": 38.4}, "Sn": {"Vzz_1e21_V_per_m2": -0.53, "asymmetry": 0.24}, "Br1": {"Vzz_1e21_V_per_m2": 17.9, "asymmetry": 0.01, "Vzz_axis": "along b (along its bonds to In and Sn)", "isotope": "79Br", "quadrupole_coupling_size_MHz": 133, "highest_NQR_line_MHz": 66.7}, "Br2": {"Vzz_1e21_V_per_m2": 18.8, "asymmetry": 0.03, "Vzz_axis": "along b (along its bonds to Sn and Tl)", "isotope": "79Br", "quadrupole_coupling_size_MHz": 141, "highest_NQR_line_MHz": 70.3}, "Br3": {"Vzz_1e21_V_per_m2": 19.4, "asymmetry": 0.3, "Vzz_axis": "towards a neighbouring Sn", "isotope": "79Br", "quadrupole_coupling_size_MHz": 145, "highest_NQR_line_MHz": 73.4}}}, "ground_state": {"method": "r²SCAN+rVV10", "program": "dft", "energy_above_hull_meV_per_atom": 123, "magnetic_order": "none"}, "notes_on_the_results": {"notes": ["By Löwdin's projections, Br1's p orbital along the axis of Vzz holds 1.65 electrons, and the two across it 1.89 each on average; Br2's p orbital along the axis of Vzz holds 1.65 electrons, and the two across it 1.89 each on average; Br3's p orbital along the axis of Vzz holds 1.63 electrons, and the two across it 1.85 each on average. These counts move charge from anions to cations, so they compare only between sites with like neighbours, and to about 0.03 electron. In our tests such counts followed large changes of a gradient, but not always those of about 10%."]}, "run_times": {"this_property": ["r²SCAN+rVV10 single point with electric field gradients (14 atoms, 90 k-points): 17 s on 16 vCPUs (Intel Xeon).", "r²SCAN+rVV10 single point (14 atoms, 90 k-points): 18 s on 16 vCPUs (Intel Xeon).", "Together these used 9.3 vCPU-minutes."]}}